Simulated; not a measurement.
{"material": "Ag(111) on BaF₂(111) (fluorite structure)", "family": "metal films on oxides and halides", "design": {"metal": "Ag(111)", "substrate": "BaF2(111)"}, "interface": "Ag(111) on BaF₂(111) (fluorite structure)", "metal_structure": "fcc", "model": "A clean film on a clean face, at 0 K. It is strained to a common cell with at least six of its atoms to a layer, and never to a smaller one or a multiple of that, even where the two lattices match, so it usually meets the face at many different sites. The work of adhesion is the work to part them, or twice the metal's surface energy if that is less. The contact angle follows from it by the Young–Dupré equation.", "method": "r²SCAN+rVV10 with PAW at 450 eV, in the DFT code. The learned potential PET-MAD searched for the face's reconstruction and the film's placing, and DFT relaxed the lowest that it found, with the ceramic's lower half held and the film's outer layers rigid. There is no dipole correction. Each material's crystal and surface energy, and an insulator's band edges, were calculated once beforehand, and aren't among this design's timed runs.", "check_against_measurements": {"summary": "The work of adhesion was compared with published wetting, mostly read at second hand (Harding 1970, Ogino 1973, Li 1992, Gladkikh 2015, and others). Nearly all is of liquid drops, whose works were divided by 0.78, the median ratio of the liquids' measured tensions to the calculated surface energies. On 46 pairs, changes were 0.73 J/m² off, against 0.84 for predicting none, but changes of substrate alone were no better than predicting none, and Fe, Co and Ni on silica came out about 1 J/m² too low. So the least change is supported only for a change of metal. A single contact angle, fitted to all pairs, does better, at 0.60. Pairs that reacted in the laboratory were left out, though some are allowed here, such as Ti on MgO. The angle was not scored, and the height and the barrier are unchecked. Three pairs that were found later, on Y₂O₃ and BaTiO₃, were missed by 0.4 to 0.6 J/m², and leave those figures nearly as they are. Only 16 of the listed crystals were compared, so the rest are unchecked, as are films of Sb, Bi and compounds.", "properties": {"work of adhesion": {"bar": "missed, with an error in a change of 0.73 J/m² where at most 0.45 was allowed, and 73% of signs right where 80% were needed", "least_change_taken_as_resolved": "0.8 J/m²"}}, "failed": {"a work of adhesion's change between two substrates": "an error in a change of 0.68 J/m², against a bar of 0.45 and 0.60 for predicting no change"}}, "work_of_adhesion_J_per_m2": 0.43, "work_to_part_J_per_m2": 0.43, "work_to_part_before_sides_relax_J_per_m2": 0.44, "work_to_part_by_PET_MAD_J_per_m2": 0.24, "given_back_as_sides_relax_J_per_m2": {"film": 0.01, "ceramic": 0.0}, "contact_angle_degrees": 131, "metal_surface_energy_J_per_m2": 1.24, "ceramic_surface_energy_mean_of_both_faces_J_per_m2": 0.43, "first_layer_above_highest_ceramic_atom_angstrom": 2.63, "first_layer_to_nearest_ceramic_atom": {"Ag–F": {"least_angstrom": 2.63, "mean_angstrom": 3.1, "film_atoms": 9, "film_atoms_near_the_least": 3, "near_means_within_angstrom": 0.35}, "Ag–Ba": {"least_angstrom": 3.62, "mean_angstrom": 3.85, "film_atoms": 9, "film_atoms_near_the_least": 6, "near_means_within_angstrom": 0.35}}, "in_the_top_angstrom_of_a_cell_of_the_bare_face": "1 F and 1 Ba", "area_angstrom2": 65.8, "film_principal_strains": [0.0079, 0.0079], "angle_as_laid_between_film_shortest_in_plane_bond_and_face_shortest_repeat_degrees": 0.0, "k_mesh": [4, 4, 1], "electron_barrier_with_HSE06_edges_eV": 3.56, "ceramic_HSE06_gap_on_its_mesh_eV": 8.87, "barrier_range_over_the_middle_atoms_eV": 0.07, "barrier_definition": "The bulk's HSE06 conduction edge, lined up on the electrostatic potential at the slab's middle atoms, less the slab's r²SCAN+rVV10 Fermi level. The range is the span of those atoms' line-ups. That span is between single sites of a thin, relaxed slab, and isn't the mean's error. In 173 test designs the innermost atoms alone moved the mean by at most about 0.25 eV.", "bulk_HSE06_and_r2SCAN_edges_seconds_on_16_CPUs": 5, "structure_relaxed_by_PET_MAD": {"cell_angstrom": [[4.357, 7.546, 0.0], [-8.714, 0.0, 0.0], [0.0, 0.0, 29.569]], "elements": ["F", "F", "F", "F", "Ba", "Ba", "Ba", "Ba", "F", "F", "F", "F", "F", "F", "F", "F", "Ba", "Ba", "Ba", "Ba", "F", "F", "F", "F", "F", "F", "F", "F", "Ba", "Ba", "Ba", "Ba", "F", "F", "F", "F", "Ag", "Ag", "Ag", "Ag", "Ag", "Ag", "Ag", "Ag", "Ag", "Ag", "Ag", "Ag", "Ag", "Ag", "Ag", "Ag", "Ag", "Ag", "Ag", "Ag", "Ag", "Ag", "Ag", "Ag", "Ag", "Ag", "Ag", "Ag", "Ag", "Ag", "Ag", "Ag", "Ag", "Ag", "Ag", "Ag"], "positions_angstrom": [[0.006, 2.515, 5.5], [2.184, 6.288, 5.5], [-4.351, 2.515, 5.5], [-2.173, 6.288, 5.5], [-2.176, 1.257, 6.322], [0.002, 5.03, 6.322], [-6.533, 1.257, 6.322], [-4.355, 5.03, 6.322], [-4.351, 0.0, 7.232], [-2.172, 3.774, 7.232], [-8.708, 0.0, 7.232], [-6.529, 3.774, 7.232], [-2.177, 1.259, 8.972], [0.002, 5.032, 8.972], [-6.534, 1.259, 8.972], [-4.355, 5.032, 8.972], [-4.357, 0.0, 9.886], [-2.178, 3.773, 9.886], [0.0, 0.0, 9.886], [2.178, 3.773, 9.886], [0.004, 2.512, 10.843], [2.186, 6.292, 10.843], [-4.353, 2.516, 10.823], [-2.179, 6.292, 10.845], [0.005, 7.535, 12.582], [-2.163, 3.779, 12.583], [-4.352, 7.547, 12.607], [-6.539, 3.779, 12.579], [0.006, 2.519, 13.475], [2.181, 6.286, 13.473], [-4.353, 2.515, 13.439], [-2.173, 6.286, 13.48], [-2.195, 1.272, 14.352], [0.005, 5.031, 14.376], [-6.501, 1.272, 14.362], [-4.348, 4.999, 14.354], [-10.029, 9.198, 16.908], [-4.207, 9.204, 17.068], [-7.113, 14.238, 17.077], [-7.097, 9.197, 16.881], [-1.297, 14.237, 17.058], [-8.564, 11.738, 16.898], [-4.209, 14.232, 16.968], [-2.758, 11.722, 16.98], [-5.655, 11.725, 16.962], [-10.002, 10.876, 19.31], [-4.204, 10.89, 19.369], [-11.45, 8.374, 19.385], [-7.114, 10.874, 19.297], [-5.67, 8.372, 19.376], [-8.561, 13.378, 19.381], [-8.557, 8.374, 19.302], [-2.758, 13.392, 19.367], [-5.646, 13.39, 19.37], [-1.296, 12.554, 21.716], [-4.201, 12.554, 21.716], [-2.748, 10.039, 21.716], [-7.105, 12.554, 21.716], [-5.653, 10.039, 21.716], [-4.201, 7.524, 21.716], [-8.557, 10.039, 21.716], [-7.105, 7.524, 21.716], [-10.01, 7.524, 21.716], [-10.01, 9.201, 24.069], [-4.2, 9.201, 24.069], [-7.105, 14.231, 24.069], [-7.105, 9.201, 24.069], [-1.296, 14.231, 24.069], [-8.557, 11.716, 24.069], [-4.2, 14.231, 24.069], [-2.748, 11.716, 24.069], [-5.653, 11.716, 24.069]]}, "structure_relaxed_by_DFT": {"cell_angstrom": [[4.357, 7.546, 0.0], [-8.714, 0.0, 0.0], [0.0, 0.0, 29.569]], "elements": ["F", "F", "F", "F", "Ba", "Ba", "Ba", "Ba", "F", "F", "F", "F", "F", "F", "F", "F", "Ba", "Ba", "Ba", "Ba", "F", "F", "F", "F", "F", "F", "F", "F", "Ba", "Ba", "Ba", "Ba", "F", "F", "F", "F", "Ag", "Ag", "Ag", "Ag", "Ag", "Ag", "Ag", "Ag", "Ag", "Ag", "Ag", "Ag", "Ag", "Ag", "Ag", "Ag", "Ag", "Ag", "Ag", "Ag", "Ag", "Ag", "Ag", "Ag", "Ag", "Ag", "Ag", "Ag", "Ag", "Ag", "Ag", "Ag", "Ag", "Ag", "Ag", "Ag"], "positions_angstrom": [[0.006, 2.515, 5.5], [2.184, 6.288, 5.5], [-4.351, 2.515, 5.5], [-2.173, 6.288, 5.5], [-2.176, 1.257, 6.322], [0.002, 5.03, 6.322], [-6.533, 1.257, 6.322], [-4.355, 5.03, 6.322], [-4.351, 0.0, 7.232], [-2.172, 3.774, 7.232], [-8.708, 0.0, 7.232], [-6.529, 3.774, 7.232], [-2.177, 1.259, 8.972], [0.002, 5.032, 8.972], [-6.534, 1.259, 8.972], [-4.355, 5.032, 8.972], [-4.357, 0.0, 9.886], [-2.178, 3.773, 9.886], [0.0, 0.0, 9.886], [2.178, 3.773, 9.886], [0.002, 2.513, 10.812], [2.182, 6.29, 10.812], [-4.356, 2.516, 10.794], [-2.18, 6.291, 10.813], [0.007, 7.54, 12.548], [-2.17, 3.774, 12.547], [-4.358, 7.546, 12.564], [-6.537, 3.778, 12.548], [0.005, 2.518, 13.465], [2.18, 6.286, 13.466], [-4.355, 2.515, 13.432], [-2.174, 6.288, 13.466], [-2.199, 1.273, 14.309], [0.001, 5.031, 14.278], [-6.506, 1.271, 14.293], [-4.35, 5.002, 14.304], [-10.033, 9.193, 16.884], [-4.208, 9.196, 17.007], [-7.116, 14.233, 17.017], [-7.102, 9.194, 16.857], [-1.301, 14.233, 17.005], [-8.567, 11.732, 16.874], [-4.211, 14.226, 16.944], [-2.761, 11.718, 16.952], [-5.655, 11.72, 16.938], [-10.008, 10.874, 19.24], [-4.21, 10.884, 19.284], [-11.458, 8.371, 19.296], [-7.121, 10.872, 19.23], [-5.675, 8.371, 19.288], [-8.566, 13.379, 19.294], [-8.562, 8.373, 19.234], [-2.761, 13.392, 19.283], [-5.654, 13.389, 19.286], [-1.3, 12.557, 21.596], [-4.204, 12.557, 21.596], [-2.752, 10.042, 21.596], [-7.109, 12.557, 21.596], [-5.657, 10.042, 21.596], [-4.204, 7.526, 21.596], [-8.561, 10.042, 21.596], [-7.109, 7.526, 21.596], [-10.014, 7.526, 21.596], [-10.013, 9.203, 23.949], [-4.204, 9.203, 23.949], [-7.109, 14.234, 23.949], [-7.109, 9.203, 23.949], [-1.3, 14.234, 23.949], [-8.561, 11.719, 23.949], [-4.204, 14.234, 23.949], [-2.752, 11.719, 23.949], [-5.657, 11.719, 23.949]]}, "run_times": ["search of a film's placings with PET-MAD (72 atoms): 50 s on 16 vCPUs (AMD EPYC).", "r²SCAN+rVV10 relaxation of a slab, 5 runs (36 to 72 atoms): 26 to 205 s each on 16 vCPUs (AMD EPYC).", "r²SCAN+rVV10 levels of a slab (72 atoms): 101 s on 16 vCPUs (AMD EPYC)."]}